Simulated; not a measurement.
{"formula": "La6Mg2FeCo", "space_group": "R3m", "property": "optical response and colour of a metal", "method": {"name": "r²SCAN", "program": "dft", "known_error": "In our tests on 21 metals, its reflectance near 633 nm missed the measured one by 4 percentage points in the median, but by 19 to 28 in copper, TiN and AuAl₂, and in an earlier test by 38 in VN."}, "notes": ["The spectrum is that of independent particles, without local fields or spin–orbit coupling. The free electrons' damping isn't calculated, but taken as 0.1 eV. The transitions between bands are smeared by 0.1 eV, and their lifetimes, which would smooth peaks and dips, are left out.", "A reflectance is a flat surface's at normal incidence, and the colour is that of its mirror reflection in daylight. They and ε are means over polarisations. The film is free-standing and has that mean ε, and the sunlight is AM1.5G. The sphere is far smaller than the wavelength, and a value for a range is a mean over photon energy. The dip is the lowest clear local minimum from 390 to 750 nm, and its place is only rough.", "r²SCAN misplaces the f levels of La, so the transitions from or to them are unreliable.", "The lowest plasmon is taken as the first energy at which ε₁ rises through zero with an ε₂ under 2, or under 5 if that zero is sharp. The strongest peak of energy loss can lie far higher. Over 8 eV ε₁ often grazes zero, so the plasmon can be many eV wide, and another zero could have counted. Its energy hasn't been tested against measurement.", "The remaining notes are on the crystal's structure and ground state.", "r²SCAN puts the magnetic metals Cr, Fe and Co too low in energy beside many of their compounds, so one that has been made can seem unstable, most of all where that element is among its competing phases."], "structure": {"cell": {"a": 7.586, "c": 18.609}, "sites": [["La", "9b", 0.1633, 0.8367, 0], ["La", "9b", 0.1675, 0.8325, 0.499], ["Mg", "3a", 0, 0, 0.1669], ["Mg", "3a", 0, 0, 0.6672], ["Fe", "3a", 0, 0, 0.9349], ["Co", "3a", 0, 0, 0.4133]], "relaxed_in": "r²SCAN", "starting_structure": "a calculated one from the Alexandria database"}, "values": {"unscreened_plasma_energy_of_free_electrons_eV": 3.22, "least_unscreened_plasma_energy_over_polarisations_eV": 3.16, "polarisation_of_plasmon_and_onset": "none, as they are those of the mean ε", "lowest_plasmon_eV": 10.23, "interband_onset_eV": null, "reflectance_percent": {"450 nm": 47, "550 nm": 56, "633 nm": 52, "650 nm": 52}, "permittivity_at_633_nm": {"ε1": -1.8, "ε2": 15}, "dip_in_reflectance": {"wavelength_nm": 460, "reflectance_percent": 47}, "interband_ε2": {"0.5 eV": 76, "0.75 eV": 48, "1 eV": 36, "1.25 eV": 23, "1.5 eV": 17, "2 eV": 16, "3 eV": 13, "5 eV": 4.5}, "plasmonic_quality_−ε1/ε2_at_633_nm": 0.12, "colour_CIELAB": {"L*": 79, "a*": -4, "b*": 6, "C*": 8}, "sunlight_absorbed_by_an_opaque_piece_percent": 38, "daylight_through_a_10_nm_film_percent": 29, "width_of_hyperbolic_range_eV": 0.0, "absorption_of_a_small_sphere_in_water_um2_per_um3": {"400 to 700 nm": 20, "700 to 1350 nm": 6.2}, "mean_interband_ε2_from_800_to_2500_nm": 37}, "ground_state": {"method": "r²SCAN", "program": "dft", "energy_above_hull_meV_per_atom": 132, "magnetic_order": "none"}, "notes_on_the_results": {"notes": ["The free electrons' plasma energy is 3.22 eV (3.3 across c and 3.2 along c). With the transitions between bands, the lowest plasmon lies at 10.23 eV, where the mean ε₁ rises through zero and ε₂, with the free electrons' part, is 0.37.", "The mean ε₂ of the transitions between bands is already over 1 at 0.3 eV, the lowest energy that is looked at, so no onset is given. A clear window, in which it stays under 1 just above the plasmon, is looked for only where the plasmon lies under 5 eV.", "The absorption of a small sphere of it in water has no strong, clear peak between 0.5 and 5 eV, but rises to 113 μm² per μm³ by 5 eV. The sphere's plasmon needs ε₁ near −3.5 and a small ε₂.", "The remaining notes are on the crystal's structure and ground state.", "The crystal's relaxation began in space group Cm with 10 atoms in the primitive cell, and ended within 0.03 Å of the higher symmetry of space group R3m."]}, "run_times": {"this_property": ["r²SCAN single point with independent-particle optics (10 atoms, 200 k-points, 100-point k-mesh for the optics, 226 bands, k·p interpolation between the k-points): 1.8 min on 16 vCPUs (AMD EPYC)."]}}